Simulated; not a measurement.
{"formula": "MgGa2SnN4", "space_group": "I-42m", "property": "electronic permittivity and Born charges", "method": {"name": "HSE06 perturbation theory, with the ions held, on the structure from r²SCAN", "program": "dft", "known_error": "In our tests of HSE06 on 19 crystals without moments, the electronic permittivity was typically 2% from the measured one, and at worst 35% too low."}, "notes": ["Those differ slightly, which adds to the error of any difference between the runs, and can by itself fail a check.", "The indices and the reflectance, at normal incidence, hold well below the gap and above the vibrations, and the polarisability is by Clausius and Mossotti's relation. A single permittivity is a mean over directions, and the single index and the reflectance follow from the mean electronic permittivity. The principal indices are listed lowest first, and the birefringence is their spread.", "Tensors have x along a and y in the plane of a and b, and a Born tensor is that of the atom at its site's listed position, with a row for each direction of the field.", "The structure's stability wasn't tested in HSE06.", "The values leave out spin–orbit coupling.", "The remaining notes are on the crystal's structure and ground state.", "The gap in r²SCAN is typically 20 to 30% too narrow, by our tests."], "caution": "Some of these results are doubtful; see the notes after them.", "structure": {"cell": {"a": 4.642, "c": 9.333}, "sites": [["Mg", "2a", 0, 0, 0], ["Ga", "4d", 0, 0.5, 0.25], ["Sn", "2b", 0, 0, 0.5], ["N", "8i", 0.2499, 0.2499, 0.1336]], "relaxed_in": "r²SCAN", "starting_structure": "a calculated one from the Alexandria database"}, "values": {"electronic_permittivity": 5.35, "refractive_index": 2.31, "principal_refractive_indices": [2.302, 2.302, 2.338], "birefringence": 0.037, "reflectance_below_the_gap": 0.157, "electronic_polarisability_Å3_per_formula_unit": 14.2, "electronic_permittivity_tensor": [[5.3, 0, 0], [0, 5.3, 0], [0, 0, 5.47]], "born_charges_e": [{"site": "Mg", "mean": 1.87, "tensor": [[1.91, 0, 0], [0, 1.91, 0], [0, 0, 1.79]]}, {"site": "Ga", "mean": 2.74, "tensor": [[2.81, -0.43, 0], [0.43, 2.81, 0], [0, 0, 2.58]]}, {"site": "Sn", "mean": 3.22, "tensor": [[2.98, 0, 0], [0, 2.98, 0], [0, 0, 3.69]]}, {"site": "N", "mean": -2.64, "tensor": [[-2.63, 0.29, 0.2], [0.29, -2.63, 0.2], [0.12, 0.12, -2.66]]}]}, "ground_state": {"method": "r²SCAN", "program": "dft", "energy_above_hull_meV_per_atom": 44, "magnetic_order": "none"}, "notes_on_the_results": {"notes": ["The field's k-mesh was a little too coarse. So HSE06's response is corrected by two thirds of the change that r²SCAN shows from that mesh to a converged one, since HSE06's electronic permittivity changed by about that share in our tests. Uncorrected, the mean electronic permittivity is 5.26."]}, "run_times": {"this_property": ["HSE06 single point (8 atoms, 75 k-points): 15 s on 16 vCPUs (Intel Xeon).", "HSE06 DFPT permittivity and Born charges with their ground state (8 atoms, 75 k-points): 4.3 min on 16 vCPUs (AMD EPYC).", "r²SCAN DFPT permittivity and Born charges with their ground state (8 atoms, 75 k-points): 61 s on 4 vCPUs (AMD EPYC).", "r²SCAN DFPT permittivity and Born charges with their ground state (8 atoms, 128 k-points, further k-points of its own for the field's response): 26 s on 4 vCPUs (AMD EPYC).", "Together these used 79 vCPU-minutes."]}}